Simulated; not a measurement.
{"formula": "CsAg3Cl4", "space_group": "Cmmm", "property": "electric field gradients and quadrupole couplings", "method": {"name": "r²SCAN+rVV10", "program": "dft", "known_error": "In our tests on 74 crystals, 83 quadrupole couplings of various elements lay typically 10% from the measured ones, and within 25% four times in five, though small ones can be far off."}, "notes": ["The gradients are for atoms at rest. Vzz is the tensor's principal value of largest size. A coupling is the size of eQVzz/h, for the isotope's tabulated quadrupole moment Q (Stone, IAEA, INDC(NDS)-0833, 2021). A site's number counts its element's sites in the structure's order.", "The remaining notes are on the crystal's structure and ground state.", "r²SCAN+rVV10 puts Cu's and Ag's filled d levels too high, so such a compound's gap is typically 1 to 2 eV too narrow, and can close."], "caution": "Some of these results are doubtful; see the notes after them.", "structure": {"cell": {"a": 7.552, "b": 14.961, "c": 3.997}, "sites": [["Cs", "2a", 0, 0, 0], ["Ag", "2c", 0.5, 0, 0.5], ["Ag", "4j", 0, 0.2427, 0.5], ["Cl", "8q", 0.2365, 0.3708, 0.5]], "relaxed_in": "r²SCAN+rVV10", "starting_structure": "a calculated one from the Alexandria database"}, "values": {"sites": {"Cs": {"Vzz_1e21_V_per_m2": 4.88, "asymmetry": 0.3, "isotope": "133Cs", "quadrupole_coupling_size_MHz": 0.405, "highest_NQR_line_MHz": 0.086}, "Ag1": {"Vzz_1e21_V_per_m2": 15.8, "asymmetry": 0.07}, "Ag2": {"Vzz_1e21_V_per_m2": 16.6, "asymmetry": 0.03}, "Cl": {"Vzz_1e21_V_per_m2": 8.37, "asymmetry": 0.97, "Vzz_axis": "towards a neighbouring Ag", "isotope": "35Cl", "quadrupole_coupling_size_MHz": 16.5, "highest_NQR_line_MHz": 9.47}}}, "ground_state": {"method": "r²SCAN+rVV10", "program": "dft", "energy_above_hull_meV_per_atom": 130, "magnetic_order": "none"}, "notes_on_the_results": {"notes": ["By Löwdin's projections, Cl's p orbital along the axis of Vzz holds 1.79 electrons, and the two across it 1.88 each on average. These counts move charge from anions to cations, so they compare only between sites with like neighbours, and to about 0.03 electron. In our tests an imbalance of under 0.2 electron followed the gradient poorly.", "Where the asymmetry is near 1, Vzz's sign and axis say little."]}, "run_times": {"this_property": ["r²SCAN+rVV10 single point with electric field gradients (8 atoms, 168 k-points): 7 s on 4 vCPUs (AMD EPYC).", "r²SCAN+rVV10 single point (8 atoms, 168 k-points): 9 s on 4 vCPUs (AMD EPYC).", "Together these used 64 vCPU-seconds."]}}